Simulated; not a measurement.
{"formula": "KLiMoCl6", "space_group": "Cc", "property": "electric field gradients and quadrupole couplings", "method": {"name": "r²SCAN+U+rVV10 (U = 2.7 eV on Mo)", "program": "dft", "known_error": "In our tests on 74 crystals, none a known magnet or with a U, 83 quadrupole couplings lay typically 10% from the measured ones, but small ones can be far off, and in four salts with nearly degenerate d orbitals Fe's Mössbauer splittings were mostly 1.6 to 3 times too large."}, "notes": ["The gradients are for atoms at rest. Vzz is the tensor's principal value of largest size. A coupling is the size of eQVzz/h, for the isotope's tabulated quadrupole moment Q (Stone, IAEA, INDC(NDS)-0833, 2021). A site's number counts its element's sites in the structure's order.", "The gradients are those of the magnetic state, whose order, uneven filling of the orbitals or slight distortion can give a site a gradient or an asymmetry that the structure's symmetry forbids. Where it makes a site's atoms differ, the largest is given. An NQR line leaves out the hyperfine field of that order, which would split it.", "The remaining notes are on the crystal's structure and ground state.", "r²SCAN+U+rVV10 can choose the wrong magnetic order, or give one to a crystal that really has none.", "With a U, an order of the d orbitals can distort a crystal far more than it really does."], "caution": "The crystal's structure or ground state is in some doubt; see the notes after the results.", "structure": {"cell": {"a": 6.374, "b": 11.173, "c": 13.4, "beta": 90.65}, "sites": [["K", "4a", 0, 0.0018, 0], ["Li", "4a", 0.0097, 0.3383, 0.7495], ["Mo", "4a", 0.4988, 0.1668, 0.7497], ["Cl", "4a", 0.1338, 0.4929, 0.1448], ["Cl", "4a", 0.1742, 0.1878, 0.1476], ["Cl", "4a", 0.199, 0.1827, 0.6449], ["Cl", "4a", 0.3101, 0.3176, 0.3519], ["Cl", "4a", 0.3293, 0.3151, 0.8544], ["Cl", "4a", 0.3734, 0.012, 0.8536]], "relaxed_in": "r²SCAN+U+rVV10 (U = 2.7 eV on Mo)", "starting_structure": "a calculated one from the Alexandria database"}, "values": {"sites": {"K": {"Vzz_1e21_V_per_m2": -0.94, "asymmetry": 0.39, "isotope": "39K", "quadrupole_coupling_size_MHz": 1.37, "highest_NQR_line_MHz": 0.704}, "Li": {"Vzz_1e21_V_per_m2": 0.032, "asymmetry": 0.43, "isotope": "7Li", "quadrupole_coupling_size_MHz": 0.031, "highest_NQR_line_MHz": 0.016}, "Mo": {"Vzz_1e21_V_per_m2": -15.0, "asymmetry": 0.04, "isotope": "95Mo", "quadrupole_coupling_size_MHz": 8.0, "highest_NQR_line_MHz": 2.4}, "Cl1": {"Vzz_1e21_V_per_m2": 12.8, "asymmetry": 0.21, "Vzz_axis": "towards a neighbouring Mo", "isotope": "35Cl", "quadrupole_coupling_size_MHz": 25.2, "highest_NQR_line_MHz": 12.7}, "Cl2": {"Vzz_1e21_V_per_m2": 12.7, "asymmetry": 0.47, "Vzz_axis": "towards a neighbouring Mo", "isotope": "35Cl", "quadrupole_coupling_size_MHz": 25.2, "highest_NQR_line_MHz": 13.0}, "Cl3": {"Vzz_1e21_V_per_m2": 10.9, "asymmetry": 0.49, "Vzz_axis": "towards a neighbouring Mo", "isotope": "35Cl", "quadrupole_coupling_size_MHz": 21.5, "highest_NQR_line_MHz": 11.2}, "Cl4": {"Vzz_1e21_V_per_m2": 12.6, "asymmetry": 0.49, "Vzz_axis": "towards a neighbouring Mo", "isotope": "35Cl", "quadrupole_coupling_size_MHz": 24.9, "highest_NQR_line_MHz": 13.0}, "Cl5": {"Vzz_1e21_V_per_m2": 12.8, "asymmetry": 0.22, "Vzz_axis": "towards a neighbouring Mo", "isotope": "35Cl", "quadrupole_coupling_size_MHz": 25.3, "highest_NQR_line_MHz": 12.8}, "Cl6": {"Vzz_1e21_V_per_m2": 10.9, "asymmetry": 0.51, "Vzz_axis": "towards a neighbouring Mo", "isotope": "35Cl", "quadrupole_coupling_size_MHz": 21.5, "highest_NQR_line_MHz": 11.2}}}, "ground_state": {"method": "r²SCAN+U+rVV10", "program": "dft", "energy_above_hull_meV_per_atom": 35, "magnetic_order": "ferromagnetic", "kind_of_order_is_decided_in_this_method": false}, "notes_on_the_results": {"notes": ["By Löwdin's projections, Cl1's p orbital along the axis of Vzz holds 1.70 electrons, and the two across it 1.93 each on average; Cl2's p orbital along the axis of Vzz holds 1.69 electrons, and the two across it 1.91 each on average; Cl5's p orbital along the axis of Vzz holds 1.70 electrons, and the two across it 1.93 each on average. These counts move charge from anions to cations, so they compare only between sites with like neighbours, and to about 0.03 electron. In our tests such counts followed large changes of a gradient, but not always those of about 10%.", "The remaining notes are on the crystal's structure and ground state.", "The crystal's relaxation began in space group P-31c with 18 atoms in the primitive cell, and didn't keep that symmetry.", "The magnetic order is undecided, since the lowest states are too close to rank with confidence.", "The gap depends on the order: in r²SCAN+U+rVV10 and on the same k-points, another state, with opposed spins and no net moment, has a gap that is 0.06 eV wider.", "The electrons with a U may settle in several states, and this is the lowest that a search found in this cell.", "The gap in r²SCAN+U+rVV10 may be too narrow, but a U on Mo or W can also open a gap in a crystal that is really a metal."]}, "run_times": {"this_property": ["r²SCAN+U+rVV10 single point with electric field gradients (18 atoms, 80 k-points, spin-polarised): 72 s on 16 vCPUs (Intel Xeon).", "r²SCAN+U+rVV10 single point (18 atoms, 80 k-points, spin-polarised): 93 s on 16 vCPUs (Intel Xeon).", "Together these used 44 vCPU-minutes."]}}